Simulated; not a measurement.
{"formula": "Ba2Eu(AsO4)2", "space_group": "R-3m", "property": "Mössbauer parameters", "of": {"nucleus": "151Eu"}, "method": {"name": "r²SCAN", "program": "dft", "known_error": "In our tests its isomer shifts missed 26 measured ones by 1.3 mm/s on average, of a range of 14."}, "notes": ["The parameters are for atoms at rest. Velocities are for the γ ray of 21.54 keV. The coupling is eQVzz, for the ground level's tabulated quadrupole moment Q of +903 mb (Stone, IAEA, INDC(NDS)-0833, 2021).", "The isomer shift is against EuF₃, from the density at the nucleus by a straight line that is fitted to the measured shifts of 26 sites. It spreads the shifts of Eu(II) about half as widely again as they are measured. For Eu(III) it has held only in oxides and a fluoride. Beside Cl and Br, r²SCAN left that ion partly divalent, and its shift 4 mm/s too low. We haven't compared this nucleus's calculated couplings with measured ones.", "Spin–orbit coupling is left out, which can move the gradients at and beside Eu. In our tests it moved some heavy elements' by next to nothing, and Bi's in Bi₂Se₃ by over half.", "The gradients are those of the magnetic state, whose order, uneven filling of the orbitals or slight distortion can give a site a gradient or an asymmetry that the structure's symmetry forbids.", "The remaining notes are on the crystal's structure and ground state.", "r²SCAN can make the volume of a compound of divalent Eu 5% too small.", "r²SCAN puts europium's filled 4f states too high, so the real gap may be much wider than r²SCAN's.", "r²SCAN can choose the wrong magnetic order, or give one to a crystal that really has none."], "caution": "The crystal's structure or ground state is in some doubt; see the notes after the results.", "structure": {"cell": {"a": 5.724, "c": 21.011}, "sites": [["Ba", "6c", 0, 0, 0.2046], ["Eu", "3a", 0, 0, 0], ["As", "6c", 0, 0, 0.4036], ["O", "6c", 0, 0, 0.3239], ["O", "18h", 0.1617, 0.8383, 0.5696]], "relaxed_in": "r²SCAN", "starting_structure": "a calculated one from the Open Quantum Materials Database"}, "values": {"sites": {"Eu": {"isomer_shift_mm_per_s": -15.5, "quadrupole_coupling_mm_per_s": -26.51, "Vzz_1e21_V_per_m2": -21.1, "asymmetry": 0, "Vzz_axis": "along c"}}}, "ground_state": {"method": "r²SCAN", "program": "dft", "energy_above_hull_meV_per_atom": 42, "magnetic_order": "ferromagnetic", "kind_of_order_is_decided_in_this_method": false}, "notes_on_the_results": {"notes": ["No hyperfine field is given, since in our tests at Eu and Gd its contact part was 3 to 8 times the whole measured field.", "The remaining notes are on the crystal's structure and ground state.", "The magnetic order is undecided, since the lowest states are too close to rank with confidence.", "The gap depends on the order: in r²SCAN and on the same k-points, another state, with opposed spins and no net moment, has a gap that is 0.06 eV wider."]}, "run_times": {"this_property": ["r²SCAN single point with electric field gradients (13 atoms, 196 k-points, spin-polarised): 86 s on 4 vCPUs (Intel Xeon)."]}}